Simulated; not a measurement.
{"formula": "CdTe", "space_group": "P6_3mc", "property": "point defect", "of": {"defect": "Te vacancy"}, "method": {"name": "HSE06 supercell at one k-point, with the atoms held where r²SCAN+rVV10 left them after a search in PBEsol, and corrected for its size", "program": "VASP 6.6.1, with our DFT code for the band gap and the permittivities, and pydefect 0.10.1 for the correction", "known_error": "Seven anion vacancies' levels were 0.5 eV from measured ones on average."}, "notes": ["Charges from +2 to 0 were calculated, in a supercell of 48 atoms whose images lie 11.9 Å apart. There, at one mean-value k-point, away from Γ, VASP relaxed seven defect structures with PBEsol, and then, with r²SCAN+rVV10, the best at each charge that the defect held. A relaxation stops, often at its first step in the second functional, once it is predicted to gain under 4 meV more in the first or 8 meV in the second, and that gain is counted. One that runs out of steps may have up to 50 meV left. The size correction (after Kumagai and Oba) uses a static permittivity of 10.0 to 10.4 by axis.", "Only the nearest neighbours are listed, so longer bonds may be left out.", "The remaining notes are on the crystal's structure and ground state.", "The gap in r²SCAN+rVV10 is typically 20 to 30% too narrow, by our tests.", "With spin–orbit coupling a gap in r²SCAN+rVV10 is usually too narrow, so it needn't be nearer the real one than the gap without."], "caution": "Some of these results are doubtful; see the notes after them.", "structure": {"cell": {"a": 4.605, "c": 7.55}, "sites": [["Cd", "2b", "1/3", "2/3", 0], ["Te", "2b", "1/3", "2/3", 0.3742]], "relaxed_in": "r²SCAN+rVV10", "starting_structure": "a calculated one from the Materials Project"}, "values": {"host_band_gap_eV": 1.61, "stable_charges": null, "transition_levels": [{"charges": "+2/0", "above_valence_band_eV": 0.99, "below_conduction_band_eV": 0.62}]}, "ground_state": {"method": "r²SCAN+rVV10", "program": "our DFT code", "energy_above_hull_meV_per_atom": 0, "magnetic_order": "none"}, "notes_on_the_results": {"notes": ["VASP then ran HSE06 on four of the defect's structures and on the perfect cell, with the atoms held. Those are the states that were stable in r²SCAN or might become so, and the hybrid hasn't tested any other charge. The valence-band top is the perfect cell's highest level, moved by r²SCAN's step from its k-point to the true top, and the gap of 1.6 eV is HSE06's by our DFT code. These values leave out spin–orbit coupling, which narrows the ground state's gap by 0.26 eV.", "The study in r²SCAN has these doubts. A separate search, for the crystal's doping limits, found this defect lower, with a formation energy at the valence-band top of 4.76 eV at a charge of −2. So which charges are stable isn't settled, nor is any level or energy that this undercuts. The hybrid ran only on its structures, so a level beside a charge of −2 isn't settled here either.", "As the Fermi level rises through the gap, the defect's charge seems to go from +2 to 0. (+2/0) lies 0.99 eV above the valence-band top and 0.62 eV below the conduction-band bottom. It takes more than one electron at once (negative U), and there the charge +1 lies 0.51 eV higher. No negative state was found to be stable in the gap.", "Counting from the valence-band top, the study from r²SCAN+rVV10's energies, in the same gap, has (+2/0) at 0.75 eV.", "At a charge of +2, its 4 nearest Cd (at first 2.82 Å away) move about 0.7 Å outwards. At a charge of 0, one Cd atom nearby moves 1.0 Å towards the site, and then has 1 Cd at 2.80 Å and 3 Te at 2.96 to 3.20 Å, while 3 other Cd atoms move 0.5 to 0.9 Å.", "No run was made at a negative charge, since the search stops where PBEsol shows no level of the defect's own for more electrons, so such a state isn't ruled out.", "Another form of this crystal is 3 meV per atom lower, so this one may be unstable to a distortion that this supercell can't hold."]}, "run_times": {"this_property": ["Our DFT code, r²SCAN single point, 2 runs (4 atoms): 6 s (75 k-points) and 7 s (320 k-points) on 4 vCPUs (AMD EPYC).", "Our DFT code, r²SCAN single point with band energies, 3 runs (4 atoms): from 6 s (75 k-points, bands at 3 k-points) to 10 s (75 k-points, bands at 60 k-points) on 4 vCPUs, summing to 22 s.", "Our DFT code, HSE06 single point (4 atoms, 144 k-points): 20 s on 16 vCPUs (AMD EPYC).", "Our DFT code, r²SCAN DFPT Γ-point phonons, permittivity and Born charges with their ground state (4 atoms, 196 k-points, 600-point k-mesh for the density and further k-points of its own for the field's response): 91 s on 4 vCPUs (AMD EPYC).", "pydefect, finite-size charge corrections, 12 runs: 2 to 4 s each on 4 vCPUs, summing to 33 s.", "Its runs, timed or not, include those on the perfect crystal, and the semilocal search for the defect's structures."]}}